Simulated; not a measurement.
{"formula": "SrMnSi", "space_group": "P4/nmm", "property": "relaxed structure and formation energy", "method": {"name": "r²SCAN+rVV10", "program": "dft"}, "notes": ["A learned potential took the relaxation's first steps, and DFT finished it. No distortion of lower symmetry was looked for, except any that an order of spins or orbitals brings, so the crystal may be unstable against one.", "The hull is built from a list of measured and predicted phases of these elements, in the same method. Most of those were relaxed by a learned potential and then loosely by DFT, which in a few left the potential's cell as it was.", "In our tests the cohesive energies of 22 transition metals missed by 0.4 eV per atom on average, and a compound carries its elements' errors in proportion.", "Our list of phases has no other structure of this formula, so none was compared.", "r²SCAN+rVV10 can give a metal moments that are too large, or that the real one lacks, and can choose the wrong order.", "r²SCAN's large moments on Mn made several metals' volumes over 5% too large in our tests."], "caution": "Some of these results are doubtful; see the notes after them.", "values": {"formation_energy_eV_per_atom": -0.469, "energy_above_hull_meV_per_atom": 0, "cohesive_energy_eV_per_atom": 3.88, "band_gap_eV": 0.0, "states_at_fermi_level_per_eV_per_atom": 0.04, "unenhanced_sommerfeld_coefficient_mJ_per_K2_per_mol_of_atoms": 0.09, "density_g_per_cm3": 4.08, "volume_Å3_per_atom": 23.13, "magnetic_order": "antiferromagnetic", "kind_of_order_is_decided_in_this_method": true, "net_moment_μB_per_formula_unit": 0.0, "dimensions_of_bonding": 3, "is_polar": false, "nearest_neighbours_Å": {"Mn–Si": 2.6, "Sr–Si": 3.22}, "neighbours": {"Sr": "6 Si (4 at 3.22, 1 at 3.52 and 1 at 3.88 Å), 4 Mn at 3.26 Å and 4 Sr at 3.96 Å", "Mn": "4 Si at 2.60 Å, 4 Mn at 3.06 Å and 4 Sr at 3.26 Å", "Si": "4 Mn at 2.60 Å and 5 Sr (4 at 3.22 and 1 at 3.52 Å) [1 more Sr at 3.88 Å]"}, "lowest_mixture_of_other_formulas": [{"formula": "Sr2Si", "space_group": "Pnma", "share_of_atoms": 0.4, "formation_energy_eV_per_atom": -0.48, "structure_is_from": "the Materials Project"}, {"formula": "SrMn2Si2", "space_group": "I4/mmm", "share_of_atoms": 0.333, "formation_energy_eV_per_atom": -0.472, "structure_is_by_analogy": true}, {"formula": "Mn3Si", "space_group": "I4/mmm", "share_of_atoms": 0.267, "formation_energy_eV_per_atom": -0.315, "structure_is_from": "our own calculations"}], "energy_above_that_mixture_meV_per_atom": -36}, "structure": {"origin_choice": 2, "cell": {"a": 4.332, "c": 7.394}, "sites": [["Sr", "2c", 0.25, 0.25, 0.3301], ["Mn", "2a", 0.75, 0.25, 0], ["Si", "2c", 0.25, 0.25, 0.8059]], "relaxed_in": "r²SCAN+rVV10", "before_relaxation": {"source": "a calculated one from the Alexandria database", "space_group": "P4/nmm", "origin_choice": 2, "cell": {"a": 3.98, "c": 9.165}, "sites": [["Sr", "2c", 0.25, 0.25, 0.3084], ["Mn", "2a", 0.75, 0.25, 0], ["Si", "2c", 0.25, 0.25, 0.8578]]}}, "notes_on_the_results": {"notes": ["The states at the Fermi level are averaged over about 0.1 eV. Its bands overlap so little that this average may be what gives it most of them, so they and the Sommerfeld coefficient are only rough.", "The crystal's relaxation moved far from the starting structure.", "The crystal's strongest bonds, judged by their lengths, formed layers before its relaxation, and now form a three-dimensional network. A bond that joins them, Sr–Si, has shortened from 5.04 to 3.52 Å.", "The formation energy is relative to fcc Sr (ferromagnetic in r²SCAN+rVV10, unlike the real metal; the moments lower that metal by about 8 meV per Sr atom), antiferromagnetic δ-Mn (lower in r²SCAN+rVV10 than its usual form) and diamond Si.", "The relaxed crystal is itself among the listed phases, one from our own calculations.", "Any gap is under 0.05 eV, as the valence and conduction bands touch or nearly do."], "on_the_method": {"known_error": "On compounds with a large volume per atom in our tests, it missed measured formation enthalpies by 0.06 eV per atom and volumes by 1.7% on average. Its competing phases and elements may have used any of our builds. Put on one zero, their energies agreed within 0.13 meV per atom in nine of ten, but about one magnetic run in fifty ended in another state."}}, "run_times": {"relaxation_and_ground_state": ["The learned potential PET-OMat, first guess at the structure, which DFT may not use (6 atoms): 15 s on 4 vCPUs (AMD EPYC).", "r²SCAN+rVV10 single point, 22 runs: from 8 s (6 atoms, 256 k-points, light settings) to 39 s (6 atoms, 648 k-points, spin-polarised) on 4 vCPUs (Intel Xeon), summing to 5.8 min.", "r²SCAN+rVV10 single point, 14 runs (spin-polarised): from 4 s to 30 s (both of those: 12 atoms, 128 k-points, light settings) on 16 vCPUs, summing to 2.2 min.", "r²SCAN+rVV10 relaxation, 9 runs (spin-polarised): from 7 s (12 atoms, 144 k-points, 3 steps) to 21 s (12 atoms, 128 k-points, 9 steps) on 16 vCPUs, summing to 1.9 min.", "r²SCAN+rVV10 single point with band energies, 3 runs (12 atoms, 324 k-points, spin-polarised): from 11 s (bands at 12 k-points) to 38 s (bands at 102 k-points) on 16 vCPUs (Intel Xeon), summing to 74 s.", "Together these used 1.8 vCPU-hours."]}}